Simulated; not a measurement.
{"material": "amorphous Sb₁₇Ge₉Se₆₄Te₁₀", "nominal_atomic_percent": {"Ge": 9.0, "Sb": 17.0, "Se": 64.0, "Te": 10.0}, "how_its_cells_were_made": "A learned potential (a NEP) cooled 6 melts of about 100 atoms (starting temperature 1200 K) at 0.7 K/ps, under 0.3 GPa, and another, PET-MAD, annealed them. VASP, in r²SCAN+rVV10 without spin, then relaxed each glass's atoms and volume at 0 K. The melts were cooled under a load, which was chosen to bring six trial glasses near their measured densities. So fast a quench leaves more disorder than a real glass has, and the composition may really crystallise or unmix.", "cell": "Number 5 of 6. One cell's values scatter about the glass's.", "atoms_in_the_cell": {"Ge": 9, "Sb": 16, "Se": 62, "Te": 10}, "structure": {"method": "A learned potential's quench, last relaxed in r²SCAN+rVV10 by our DFT code.", "cubic_cell_side_angstrom": 14.477, "positions_angstrom": {"Ge": [[7.72, 3.48, 4.37], [12.39, 6.44, 12.63], [13.39, 12.01, 9.4], [10.63, 2.53, 5.17], [1.87, 3.25, 6.52], [4.04, 2.93, 3.57], [0.78, 0.76, 4.13], [10.46, 9.22, 3.88], [11.73, 6.91, 9.71]], "Sb": [[3.91, 12.01, 11.75], [6.92, 0.77, 0.25], [6.26, 11.44, 0.61], [2.39, 11.77, 2.61], [7.25, 2.14, 11.68], [10.8, 5.87, 6.18], [10.37, 13.89, 0.03], [2.06, 5.13, 12.59], [3.07, 6.32, 4.72], [0.58, 10.92, 6.8], [8.85, 7.07, 12.12], [7.18, 11.34, 5.41], [10.77, 10.97, 6.92], [7.61, 7.21, 3.32], [4.25, 4.69, 9.27], [5.76, 5.03, 14.11]], "Se": [[5.94, 2.31, 8.74], [8.91, 2.3, 9.71], [4.21, 12.8, 14.21], [2.04, 3.4, 0.08], [3.99, 3.64, 11.61], [12.53, 6.45, 4.27], [10.42, 5.54, 13.55], [6.64, 5.45, 5.08], [8.42, 2.79, 13.99], [9.47, 6.2, 9.68], [7.24, 6.86, 0.67], [3.69, 5.02, 2.52], [1.36, 11.43, 12.07], [2.42, 6.85, 9.48], [2.23, 12.42, 8.28], [0.41, 12.91, 4.11], [9.13, 8.6, 5.7], [11.66, 0.59, 4.25], [2.64, 9.22, 6.45], [0.74, 13.51, 9.81], [13.22, 4.47, 1.08], [0.89, 4.92, 5.22], [5.92, 8.38, 7.77], [11.81, 12.3, 11.13], [14.05, 6.42, 14.35], [12.45, 7.39, 7.53], [5.47, 8.7, 3.88], [12.73, 2.9, 13.96], [13.25, 5.34, 10.71], [10.96, 3.01, 10.62], [12.11, 3.61, 6.63], [3.71, 6.69, 13.81], [4.16, 2.95, 5.92], [5.48, 12.12, 7.35], [9.18, 12.85, 6.05], [3.76, 0.41, 11.29], [11.96, 8.53, 11.52], [11.18, 7.37, 2.59], [12.43, 1.42, 9.81], [6.01, 12.99, 3.69], [4.56, 9.45, 12.2], [1.98, 3.48, 8.88], [0.93, 9.81, 3.67], [0.8, 1.15, 6.46], [13.34, 1.73, 3.06], [6.84, 5.44, 11.73], [14.16, 9.83, 9.03], [6.72, 10.15, 12.81], [9.82, 3.93, 3.35], [3.86, 12.64, 4.62], [8.88, 10.2, 2.36], [12.14, 10.61, 4.74], [7.64, 14.07, 12.48], [9.41, 11.56, 13.5], [6.23, 2.17, 3.01], [11.94, 12.86, 1.78], [12.8, 14.41, 11.62], [8.49, 2.07, 6.12], [10.21, 9.84, 0.36], [2.6, 1.25, 2.65], [12.65, 12.89, 7.33], [8.64, 14.25, 1.91]], "Te": [[1.54, 7.56, 2.7], [4.08, 0.67, 8.87], [4.47, 9.43, 1.64], [3.54, 8.99, 8.83], [1.61, 9.41, 13.72], [0.61, 1.72, 13.39], [6.85, 12.03, 9.45], [7.64, 9.31, 9.31], [13.48, 9.87, 0.13], [13.9, 12.62, 0.17]]}}, "density": {"method": "The volume that VASP's r²SCAN+rVV10 gave after the learned potential's quench.", "known_error": "It was about 4% under the measured density in 32 chalcogenide glasses and films.", "g_per_cm3": 4.8}, "thermal_conductivity": {"method": "Calculated by the harmonic theory of Allen and Feldman, in r²SCAN+rVV10 without spin, by our plane-wave PAW DFT code. That relaxed the cell's atoms again at its volume, to 0.003 eV/Å, and found its force constants by perturbation theory, at 300 eV and Γ. They were interpolated to 4×4×4 wavevectors. The long-ranged forces of the Born charges are left out in this cell, where the filled and empty levels at that k-point, which may be a defect's, lie within 0.5 eV, and the levels there are smeared by 0.05 eV. A mode's diffusivity sums its couplings to the others by the heat flux, and we gave that sum's delta function a Gaussian's standard deviation of 0.34 meV, which is four spacings of the lower half of the modes. The modes have Bose–Einstein statistics, and the structure is frozen at every temperature. Anharmonicity, the long free paths of sound waves, any electrons' heat and a film's interfaces are left out.", "known_error": "It usually reads low, and it failed its check on changes. For about 35 chalcogenide glasses and films at room temperature, it gave a median of about 0.75 of the measured value, and 0.6 to 1.15 for eight in ten. Most bulk selenides read about 0.7, as did Ge₂Sb₂Te₅, the best-measured film, while one laboratory's films and two Te-rich glasses mostly read high. It followed the changes among bulk Ge–Ga–Se glasses, but among like tellurides it did worse than assuming none. Other temperatures are unchecked, and many such glasses soften or crystallise below 600 K.", "at_300_k_w_per_m_k": 0.136, "along_x_y_and_z_at_300_k_w_per_m_k": [0.151, 0.132, 0.125], "by_temperature_w_per_m_k": {"100 K": 0.126, "150 K": 0.132, "200 K": 0.134, "250 K": 0.135, "300 K": 0.136, "400 K": 0.137, "500 K": 0.137, "600 K": 0.137}}, "run_times": ["r²SCAN+rVV10 relaxation, perturbation theory and Allen–Feldman sums in our DFT code (97 atoms): 918 s on 16 vCPUs (AMD EPYC)."]}